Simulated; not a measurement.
{"formula": "BaSi4O9", "space_group": "P321", "property": "surface energy and band edges", "of": {"face": "(1 1 -2 0)", "terminations": ["Si3O4, with 2 O at 0.11 Å beneath it as cut", "6 O, with 3 Ba at 0.61 Å beneath it as cut"]}, "method": {"name": "r²SCAN on a slab", "program": "dft"}, "notes": ["The cut breaks 11.4 Ba–O (2.74 to 3.14 Å) and 6.9 Si–O (1.77 to 1.80 Å) bonds per nm², for the two new faces together.", "The slab's two sides differ, so its energy and stress are their means, and any pair of numbers is in the order of the terminations.", "The slab is bare and stoichiometric. A learned potential (PET-OMat) chose its cut.", "The remaining notes are on the crystal's structure and ground state.", "The measured crystal that matches it was made under high pressure, and may be only metastable at normal pressure.", "A real form can lie above another if it is made at high pressure or temperature. DFT can also misrank two forms, as r²SCAN puts rutile above anatase, and hcp Co above bcc.", "The gap in r²SCAN is typically 20 to 30% too narrow, by our tests."], "caution": "Some of these results are doubtful; see the notes after them.", "values": {"mean_surface_energy_J_per_m2": null, "ionisation_energy_eV": null, "electron_affinity_eV": null}, "structure": {"cell": {"a": 11.266, "c": 4.487}, "sites": [["Ba", "3e", 0.3343, 0, 0], ["Si", "1a", 0, 0, 0], ["Si", "2d", "1/3", "2/3", 0.9032], ["Si", "3f", 0.8188, 0, 0.5], ["Si", "6g", 0.1477, 0.6649, 0.4125], ["O", "3f", 0.5289, 0, 0.5], ["O", "6g", 0.0713, 0.1491, 0.7657], ["O", "6g", 0.1114, 0.7863, 0.33], ["O", "6g", 0.186, 0.6018, 0.1308], ["O", "6g", 0.2586, 0.7406, 0.6759]], "relaxed_in": "r²SCAN", "starting_structure": "a measured one from the Crystallography Open Database", "slab": {"atoms": 126, "thickness_A": 16.9, "surface_cell": {"a": 4.49, "b": 19.51, "gamma": 90.0}}}, "ground_state": {"method": "r²SCAN", "program": "dft", "energy_above_hull_meV_per_atom": 30, "magnetic_order": "none"}, "notes_on_the_results": {"notes": ["As cut, the slab has an electric field inside, from a polar cut or from charge that passes between its sides, and it wasn't relaxed. Another termination of this face needn't have one. Such a field tilts a slab's levels, and makes its energy depend on its thickness. So its figures are unreliable, and none is given as a value.", "The remaining notes are on the crystal's structure and ground state.", "The crystal's relaxation began in space group P3 with 42 atoms in the primitive cell, and ended within 0.03 Å of the higher symmetry of space group P321.", "Another structure of this formula, one from the Materials Project in space group P-6c2, lies 21 meV per atom below the crystal."], "on_the_method": {"known_error": "None applies, since it gives no value."}}, "run_times": {"this_property": ["The learned potential PET-OMat, first guess at the structure, which DFT may not use (42 atoms): 13 s on 4 vCPUs (Intel Xeon).", "The learned potential PET-OMat, screening and relaxations of candidate slabs, 7 runs: from 9 s (at most 128 atoms) to 9.7 min (at most 200 atoms, 5 faces) on 16 vCPUs, summing to 37 min.", "r²SCAN single point, 24 runs: from 23 s (84 atoms, 6 k-points, cell with vacuum) to 19 min (252 atoms, 20 k-points, cell with vacuum) on 16 vCPUs (AMD EPYC), summing to 2.1 h.", "r²SCAN single point, 5 runs (42 atoms): from 30 s (24 k-points) to 52 s (50 k-points) on 4 vCPUs (AMD EPYC), summing to 3.1 min.", "r²SCAN relaxation in a fixed cell, 5 runs (cell with vacuum): from 46 s (84 atoms, 8 k-points, 7 steps) to 14 min (210 atoms, 12 k-points, 11 steps) on 16 vCPUs (AMD EPYC), summing to 24 min.", "r²SCAN single point with band energies, 2 runs (cell with vacuum): 3.4 min (126 atoms, 10 k-points, bands at 26 k-points) and 17 min (210 atoms, 25 k-points, bands at 14 k-points) on 16 vCPUs (AMD EPYC).", "r²SCAN single point with band energies (42 atoms, 20 k-points, bands at 1 k-point): 20 s on 4 vCPUs (AMD EPYC).", "HSE06 single point with band energies (42 atoms, 20 k-points, bands at 1 k-point): 47 s on 16 vCPUs (AMD EPYC).", "HSE06 single point (84 atoms, 6 k-points, cell with vacuum): 22 min on 16 vCPUs (AMD EPYC).", "HSE06 single point (126 atoms, 4 k-points, cell with vacuum): 97 min on 32 vCPUs (AMD EPYC).", "Together these used 113 vCPU-hours.", "These runs were for 8 cuts of its faces together."]}}